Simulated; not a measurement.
{"formula": "Pu2O2(CN2)", "space_group": "P-3m1", "property": "electric field gradients and quadrupole couplings", "method": {"name": "r²SCAN", "program": "dft", "known_error": "In our tests on 74 crystals, none a known magnet or with a U, 83 quadrupole couplings lay typically 10% from the measured ones, but small ones can be far off, and in four salts with nearly degenerate d orbitals Fe's Mössbauer splittings were mostly 1.6 to 3 times too large."}, "notes": ["The gradients are for atoms at rest. Vzz is the tensor's principal value of largest size. A coupling is the size of eQVzz/h, for the isotope's tabulated quadrupole moment Q (Stone, IAEA, INDC(NDS)-0833, 2021).", "Spin–orbit coupling is left out, which can move the gradients at and beside Pu. In our tests it moved some heavy elements' by next to nothing, and Bi's in Bi₂Se₃ by over half.", "The gradients are those of the magnetic state, whose order, uneven filling of the orbitals or slight distortion can give a site a gradient or an asymmetry that the structure's symmetry forbids. Where it makes a site's atoms differ, the largest is given. An NQR line leaves out the hyperfine field of that order, which would split it.", "The remaining notes are on the crystal's structure and ground state.", "A partly filled 5f shell has several states in r²SCAN, and a calculation can end in one that is up to 0.1 eV per atom above the lowest, with another gap and another ranking of the magnetic orders.", "r²SCAN puts the filled 5f levels of plutonium too high and the empty ones too low, so the real gap may be much wider than r²SCAN's.", "With spin–orbit coupling a gap in r²SCAN is usually too narrow, so it needn't be nearer the real one than the gap without.", "r²SCAN can choose the wrong magnetic order, or give one to a crystal that really has none."], "caution": "The crystal's structure or ground state is in some doubt; see the notes after the results.", "values": {"sites": {"Pu": {"Vzz_1e21_V_per_m2": null}, "C": {"Vzz_1e21_V_per_m2": -3.93, "asymmetry": 0.03}, "O": {"Vzz_1e21_V_per_m2": -0.66, "asymmetry": 0.32, "isotope": "17O", "quadrupole_coupling_size_MHz": 0.406, "highest_NQR_line_MHz": 0.12}, "N": {"Vzz_1e21_V_per_m2": 1.49, "asymmetry": 0.04, "Vzz_axis": "along c (towards a neighbouring C)", "isotope": "14N", "quadrupole_coupling_size_MHz": 0.739, "highest_NQR_line_MHz": 0.562}}}, "structure": {"cell": {"a": 3.874, "c": 8.257}, "sites": [["Pu", "2d", "1/3", "2/3", 0.3173], ["C", "1a", 0, 0, 0], ["O", "2d", "1/3", "2/3", 0.602], ["N", "2c", 0, 0, 0.1486]], "relaxed_in": "r²SCAN", "starting_structure": "a calculated one, made by putting other elements into a structure from the Materials Project or the Crystallography Open Database and relaxing it with the learned potential PET-OMat"}, "ground_state": {"method": "r²SCAN", "program": "dft", "energy_above_hull_meV_per_atom": 0, "magnetic_order": "antiferromagnetic"}, "notes_on_the_results": {"notes": ["In 10²¹ V/m², Vzz comes out as +27.8 (asymmetry 0.19) at Pu. That isn't given as a value, since the f shell may be partly filled, and this calculation can't be relied on for which of its orbitals are filled.", "Among the atoms of N, Vzz lies along 2 different directions.", "By Löwdin's projections, N's p orbital along the axis of Vzz holds 1.30 electrons, and the two across it 1.39 each on average. These counts move charge from anions to cations, so they compare only between sites with like neighbours, and to about 0.03 electron. In our tests an imbalance of under 0.2 electron followed the gradient poorly.", "The remaining notes are on the crystal's structure and ground state.", "The ground state's moments on plutonium are the spins alone, without the orbital moments that spin–orbit coupling brings. The real moments on plutonium, and their order, may be quite different, or they may vanish.", "A distortion to a lower symmetry strains the crystal by up to 1.1% and shifts atoms by up to 0.06 Å, which is averaged out in the structure that is given."]}, "run_times": {"this_property": ["r²SCAN single point with electric field gradients (28 atoms, 144 k-points, spin-polarised): 7.0 min on 16 vCPUs (Intel Xeon).", "r²SCAN single point (28 atoms, 144 k-points, spin-polarised): 6.8 min on 16 vCPUs (Intel Xeon).", "Together these used 3.7 vCPU-hours."]}}